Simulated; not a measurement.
{"formula": "PdPt9Zn2", "space_group": "P4/mmm", "property": "Bader charges", "method": {"name": "r²SCAN, with Bader's analysis of the density", "program": "our DFT code", "known_error": "In our tests on over 100 crystals, our DFT code's and VASP's mean charges of an element differed by 0.01 e in the median, and by about 0.3 e at most, in perchlorates, where our DFT code's match a calculation with all the electrons."}, "notes": ["Sites are numbered by element in the order of the structure's list, and are given only where an element's atoms differ by 0.05 e or more.", "A Bader charge is not an oxidation state: in a salt it's usually smaller, and in an alloy it also counts how the atoms share the space.", "Our own script averages the atoms' charges, and gives any maximum of the density on a bond between two like atoms of a non-metal or metalloid to those atoms.", "Electrons between the atoms, as in an electride, count as an atom's unless the density has a maximum there.", "The values leave out spin–orbit coupling."], "values": {"mean_charges_e": {"Pd": 0.19, "Pt": -0.2, "Zn": 0.82}, "charges_of_unlike_sites_e": {"Pt1": -0.12, "Pt2": -0.27, "Pt3": -0.24, "Pt4": -0.17}, "mean_basin_volumes_Å3": {"Pd": 13.5, "Pt": 16.2, "Zn": 9.7}}, "structure": {"cell": {"a": 3.915, "c": 11.659}, "sites": [["Pd", "1a", 0, 0, 0], ["Pt", "1c", 0.5, 0.5, 0], ["Pt", "2e", 0, 0.5, 0.5], ["Pt", "2h", 0.5, 0.5, 0.3351], ["Pt", "4i", 0, 0.5, 0.1705], ["Zn", "2g", 0, 0, 0.3343]], "relaxed_in": "r²SCAN", "starting_structure": "a calculated one from the Alexandria database"}, "ground_state": {"method": "r²SCAN", "program": "our DFT code", "energy_above_hull_meV_per_atom": 0, "magnetic_order": "none"}, "run_times": {"this_property": ["Our DFT code, r²SCAN single point with Bader charges (12 atoms, 486 k-points): 45 s on 4 vCPUs (AMD EPYC)."]}}